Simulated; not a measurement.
{"formula": "Bi2GeO5", "space_group": "Pnma", "property": "spin–orbit splittings at the band edges", "method": {"name": "r²SCAN with spin–orbit coupling", "program": "dft", "known_error": "In our tests on 11 semiconductors with no atom heavier than tellurium, r²SCAN's split-off energies were typically 5% under the measured ones (in Carrier and Wei, arXiv:cond-mat/0403409), while its gaps are usually too narrow, and its spin splittings have had only one test against measurement (Sakano et al., arXiv:1205.3005)."}, "notes": ["The bands, and so the gap, were made self-consistent with spin–orbit coupling, with no atom moved.", "The crystal has an inversion, which with time reversal keeps every level twofold, so no band's spins are split.", "Coordinates of k are in the reciprocal axes of the conventional cell.", "The remaining notes are on the crystal's structure and ground state.", "A real form can lie above another if it is made at high pressure or temperature. DFT can also misrank two forms, as r²SCAN puts rutile above anatase, and hcp Co above bcc.", "With spin–orbit coupling a gap in r²SCAN is usually too narrow, so it needn't be nearer the real one than the gap without."], "caution": "The crystal's structure or ground state is in some doubt; see the notes after the results.", "values": {"r²SCAN_gap_without_the_coupling_eV": 2.87, "r²SCAN_gap_with_the_coupling_eV": 2.51, "valence_top_at": "near k = (0, 0.49, 0)", "conduction_bottom_at": "Γ", "valence_spin_splitting_meV": 0, "valence_spin_splitting_coefficient_α_eV_Å": 0, "conduction_spin_splitting_meV": 0, "conduction_spin_splitting_coefficient_α_eV_Å": 0}, "measured": ["Measured on Bi2GeO5 (orthorhombic, Cmc21): optical gap 3.35 eV (powder, nanostructure, from absorption edge near 370 nm, nanosheet microflowers, UV-vis diffuse reflectance)."], "structure": {"cell": {"a": 11.172, "b": 3.924, "c": 10.954}, "sites": [["Bi", "4c", 0.0678, 0.25, 0.2123], ["Bi", "4c", 0.1425, 0.25, 0.5448], ["Ge", "4c", 0.2124, 0.25, 0.8569], ["O", "4c", 0.0091, 0.25, 0.3963], ["O", "4c", 0.0636, 0.25, 0.8098], ["O", "4c", 0.2549, 0.25, 0.0148], ["O", "4c", 0.2611, 0.25, 0.369], ["O", "4c", 0.3199, 0.25, 0.7363]], "relaxed_in": "r²SCAN", "starting_structure": "a calculated one from the Materials Project"}, "ground_state": {"method": "r²SCAN", "program": "dft", "energy_above_hull_meV_per_atom": 52, "magnetic_order": "none"}, "notes_on_the_results": {"notes": ["Without the coupling, neither edge is a threefold level that lies clear of the other bands, so no split-off energy is given.", "The remaining notes are on the crystal's structure and ground state.", "Another structure of this formula, one from the Materials Project in space group Cmc2_1, lies 44 meV per atom below the crystal.", "The ground state's band edges weren't searched for again with spin–orbit coupling, so its gap with that may be too wide.", "Without spin–orbit coupling, a wide gap in r²SCAN of an oxide of Bi is typically within about 10% of the measured edge of absorption."]}, "run_times": {"this_property": ["r²SCAN+SOC single point with band energies (32 atoms, 20 k-points, with a search for the band edges over many further k-points): 29 s on 16 vCPUs (AMD EPYC)."]}}